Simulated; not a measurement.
{"property": "core-level binding energies and their shifts (XPS)", "surface": "α-cristobalite SiO₂(101) with 4.9 single silanols per nm²", "species": "What this step leaves on the surface.", "step": "First ligand exchange, on α-cristobalite SiO₂(101) with 4.9 single silanols per nm²: Hf(MeCp)₂Me(OMe) binds at O–H and loses MeCp as MeCpH", "equation": "O–H* + Hf(MeCp)₂Me(OMe) → O–Hf(MeCp)Me(OMe)* + MeCpH", "notation": "A star marks what is bound to the surface. MeCp is methylcyclopentadienyl, Me is methyl and OMe is methoxo.", "molecules": ["Hf(MeCp)₂Me(OMe), methoxo(methyl)bis(methylcyclopentadienyl)hafnium", "MeCpH, 1-methylcyclopentadiene"], "structure_from": "r²SCAN+rVV10 in our DFT code relaxed it, after a search with a learned potential. In that functional the step's energy is -0.92 eV, where a negative one is downhill. That doesn't show that the step occurs, and the product may have lower forms.", "series": ["Core levels after a step on several surfaces: Hf(MeCp)₂Me(OMe) binds at X–H and loses MeCp as MeCpH, changing the surface", "Core levels after a step on α-cristobalite SiO₂(101) with 4.9 single silanols per nm²: M(MeCp)₂Me(OMe) binds at O–H and loses MeCp as MeCpH, changing the central atom M", "Core levels after a step on α-cristobalite SiO₂(101) with 4.9 single silanols per nm²: Hf(MeCp)₂Me(OMe) binds at O–H and loses L as HL, changing which ligand L reacts"], "slab": "The slab was cut from the bulk crystal, with two sheets of tetrahedra. Its lowest layers are held at the bulk's places, and their cut bonds are capped with H. Its top was annealed with the learned potential PET-MAD-S 1.6, and r²SCAN+rVV10 then chose among several forms. Here its cell has 65 O, 32 Si, 28 H, Hf and 8 C in all, on 1.63 nm², which makes 0.61 of the added species per nm².", "definition": "A binding energy is the energy that takes one electron out of that atom's core shell, with the other electrons relaxed and the nuclei held, as in the main line of an X-ray photoelectron spectrum (XPS). It counts from the clean face's vacuum level, with the substrate's own lines held where they are on the clean face, as spectra are aligned in practice. A measured spectrum counts from the sample's Fermi level, and so lies several eV lower, so it's the distances between the lines here, the substrate's included, that compare with one. A shift is this line less the other, so that a positive one is a higher binding energy. Its initial-state part is the change in the depth of the shell's Kohn–Sham level without a hole, and its final-state part is the rest, which is negative where the hole is better screened. Satellites, multiplets and vibrations are left out.", "method": "Plane-wave PAW DFT in VASP 6.6.1, in r²SCAN, HSE06 and PBEsol, all on that one structure, with a cutoff of 450 eV, real-space projectors, Gaussian smearing of 0.05 eV, the Γ point, and the Coulomb kernel cut off across the vacuum. The PAW files are O, Si_GW, H, Hf_sv_GW and C. Each energy is the difference of two self-consistent total energies, with and without the hole (ΔSCF). The hole is spherical and has no spin, and the rest of the core is frozen. The runs have no spin. The electron leaves the slab. Our own classical correction turns the thin slab, with a hole in every cell, into a thick solid with one hole. It treats the hole as a charge in a layered dielectric (after Komsa and Pasquarello, Phys. Rev. Lett. 110, 095505, 2013), whose permittivity is the slab's own answer to a field in r²SCAN. With a hole the bands' fillings are held, with few or no empty bands, so VASP's warnings of too few bands and of their order are expected. The energy is minimised until a step gains under 3 meV, or for at most 16 steps (twice, if those still gain over 30), in PBEsol from the ground state's orbitals, and then in each other functional from the last one's. That aims at the state which grows out of the ground state, though where the hole pulls an empty level down, electrons can drift into it. Charges are Bader's, from critic2, and count the hole's own. They're only a rough guide to a shift, since a hole makes its atom's basin swell, and the border between two atoms of one element moves easily. So a species' gain of Bader electrons overstates what the hole draws from the slab, most of all where its atom is bonded to the surface. A bond here is a distance within about 0.4 Å of the sum of two covalent radii.", "scale": "The calculation gives only differences, so each functional is made to match one measured line of each element, which no shift depends on: Hf 4f7/2 at 14.2 eV from the Fermi level in hafnium (as given by the X-Ray Data Booklet), with HSE06 made to match r²SCAN on HfCl4 gas instead; O 1s at 539.9 eV in H2O gas (as given by Ozaki et al., 2016); C 1s at 290.84 eV in CH4 gas (as given by Wang and Chong, 2025); Si 2p3/2 at 107.1 eV in SiH4 gas (our estimate from the 107.3 eV that Ozaki et al., 2016 give for Si 2p, which we take for the doublet's centre). ", "known_errors": "Our lab check was on OH, water and small molecules on oxides, half of them on TiO₂. r²SCAN missed 14 measured shifts between two lines of one element in one sample by 0.30 eV on average, or 11% of their mean size (HSE06 by 0.31 eV and PBEsol by 0.29 eV), and by 1.1 at most, and had the right sign in 14 of the 14 of 0.2 eV or more. It missed 4 distances between lines of unlike elements by 0.34 eV on average, or 0.16% (HSE06 by 0.26 eV and PBEsol by 0.53 eV), and by 0.5 at most. That met our own marks. It had no case like this one, with such a species on this sort of substrate, so these values' errors may be larger. A transition metal's own line in a compound is less sure: r²SCAN missed 6 measured shifts of Ti, Cr, Fe and Co between gases by 0.45 eV on average, or 18% (HSE06 by 0.30 eV). The scale of Hf is set in a metallic crystal, and carries over to other materials less well. On such scales r²SCAN's binding energies of gases were off from measurements by -0.1 to +0.1 eV for Sn, -1.2 to -0.3 eV for Ti, -1.1 to -0.3 eV for Cr, +0.3 to +0.4 eV for Fe and +0.2 to +0.9 eV for Co (at most 0.3%), and no other element was tested. A distance between such a line and another element's has that error too, and shifts between like compounds should be surer. On the molecules by which we chose the PAW files, r²SCAN's shifts differed on average from those of all-electron PySCF, whose whole core relaxes, by 0.04 eV for Hf (2%; 3 molecules; 0.25 eV in the final-state part alone), 0.03 eV for O (2%; 8 molecules; 0.05 eV in the final-state part alone), 0.05 eV for C (1%; 10 molecules; 0.03 eV in the final-state part alone) and 0.18 eV for Si (7%; 6 molecules; 0.11 eV in the final-state part alone). In tests on a few insulators and semiconductors, a line moved by 0.03 eV on average and 0.16 at most with the holes twice as far apart, at the same coverage (21 holes, in PBEsol); by 0.03 eV on average and 0.10 at most with a thicker slab (9 holes, in PBEsol); by 0.01 eV on average and 0.08 at most with a finer k-mesh (15 holes, in PBEsol); by 0.03 eV on average and 0.13 at most with a cutoff of 600 eV and exact projectors (9 holes, in r²SCAN). Between our thin slabs of one compound, the distance of the substrate's own lines from each other varies by up to about 0.4 eV (0.7 in SrTiO₃). No shift of a surface species from a free molecule was checked against measurements, and such a one also has the error of the face's vacuum level. The lines are for this coverage, and include the field of the species in the other cells. In three PBEsol tests outside metals, a quarter of the coverage moved a line by 0.14 to 0.37 eV, or 14 to 27% of the species' change to the vacuum level. A line also depends on its structure: bonds 0.02 Å shorter moved one molecule's Hf 4f by 0.22 eV.", "substrate": {"about": "Its own lines are of a hole on one atom near the clean slab's middle, which is only 4 Å under its outermost atoms, moved by their initial-state shifts to the mean of that element's atoms there.", "binding_energy_eV": {"Si 2p3/2": {"r²SCAN": 108.64, "HSE06": 108.69, "PBEsol": 108.4}, "O 1s": {"r²SCAN": 537.97, "HSE06": 537.95, "PBEsol": 537.94}}, "electronic_permittivity_in_the_slab's_middle_in_r²SCAN": 2.2, "change_of_the_vacuum_level_from_the_clean_face's_in_r²SCAN_eV": -0.5}, "lines": [{"line": "Hf 4f7/2", "atom": "Hf1", "which_is": "Hf in C8H13HfO, bonded to O and 6 C, and to O of the surface", "atoms_like_it_with_itself": 1, "bond_lengths_ang": {"O": [1.94], "C": [2.21, 2.48, 2.49, 2.49, 2.51, 2.52], "surface O": [1.95]}, "height_over_the_clean_face's_outermost_heavy_atom_ang": 1.6, "binding_energy_eV": {"r²SCAN": 21.54, "HSE06": 21.47, "PBEsol": 21.26}, "shifts": [{"from": "free Hf(MeCp)2Me(OMe)'s Hf bonded to O and 11 C", "eV": {"r²SCAN": 0.7, "HSE06": 0.78, "PBEsol": 0.65}, "initial-state_part_in_r²SCAN_eV": 0.92, "final-state_part_in_r²SCAN_eV": -0.22}], "in_r²SCAN": {"bader_charge_without_and_with_the_hole_e": [2.35, 2.35], "species'_gain_of_bader_electrons_with_the_hole": 0.2, "correction_for_the_hole's_images_already_included_eV": 2.28}}, {"line": "O 1s", "atom": "O2", "which_is": "O in C8H13HfO, bonded to C and Hf", "atoms_like_it_with_itself": 1, "bond_lengths_ang": {"C": [1.41], "Hf": [1.94]}, "hydrogen_bonds": ["accepted from O, 1.71 Å from the H"], "height_over_the_clean_face's_outermost_heavy_atom_ang": 1.5, "binding_energy_eV": {"r²SCAN": 537.22, "HSE06": 537.18, "PBEsol": 537.35}, "shifts": [{"from": "the substrate's own line", "eV": {"r²SCAN": -0.75, "HSE06": -0.78, "PBEsol": -0.59}, "initial-state_part_in_r²SCAN_eV": -0.15, "final-state_part_in_r²SCAN_eV": -0.6}, {"from": "free Hf(MeCp)2Me(OMe)'s O bonded to C and Hf", "eV": {"r²SCAN": 0.78, "HSE06": 0.83, "PBEsol": 0.74}, "initial-state_part_in_r²SCAN_eV": 1.27, "final-state_part_in_r²SCAN_eV": -0.49}], "in_r²SCAN": {"bader_charge_without_and_with_the_hole_e": [-1.21, -0.7], "species'_gain_of_bader_electrons_with_the_hole": 0.13, "correction_for_the_hole's_images_already_included_eV": 2.24}}, {"line": "C 1s", "atom": "C3", "which_is": "C in C8H13HfO, bonded to 3 H and O", "atoms_like_it_with_itself": 1, "bond_lengths_ang": {"H": [1.09, 1.09, 1.09], "O": [1.41]}, "height_over_the_clean_face's_outermost_heavy_atom_ang": 1.7, "binding_energy_eV": {"r²SCAN": 291.92, "HSE06": 291.93, "PBEsol": 291.84}, "shifts": [{"from": "free Hf(MeCp)2Me(OMe)'s C bonded to 3 H and O", "eV": {"r²SCAN": 0.18, "HSE06": 0.22, "PBEsol": 0.13}, "initial-state_part_in_r²SCAN_eV": 0.71, "final-state_part_in_r²SCAN_eV": -0.53}], "in_r²SCAN": {"bader_charge_without_and_with_the_hole_e": [0.49, -0.53], "species'_gain_of_bader_electrons_with_the_hole": 0.07, "correction_for_the_hole's_images_already_included_eV": 2.25}}, {"line": "C 1s", "atom": "C4", "which_is": "C in C8H13HfO, bonded to H, 2 C and Hf", "atoms_like_it_with_itself": 4, "bond_lengths_ang": {"H": [1.08], "C": [1.41, 1.42], "Hf": [2.48]}, "height_over_the_clean_face's_outermost_heavy_atom_ang": 2.0, "binding_energy_eV": {"r²SCAN": 290.05, "HSE06": 290.16, "PBEsol": 290.1}, "shifts": [{"from": "free Hf(MeCp)2Me(OMe)'s C bonded to H, 2 C and Hf (the mean of 8 such atoms, at 289.80 eV in r²SCAN, which lie from 289.61 to 289.94)", "eV": {"r²SCAN": 0.24, "HSE06": 0.28, "PBEsol": 0.2}, "initial-state_part_in_r²SCAN_eV": 0.68, "final-state_part_in_r²SCAN_eV": -0.44}], "in_r²SCAN": {"bader_charge_without_and_with_the_hole_e": [-0.19, -1.29], "species'_gain_of_bader_electrons_with_the_hole": 0.09, "correction_for_the_hole's_images_already_included_eV": 2.32}}, {"line": "C 1s", "atom": "C5", "which_is": "C in C8H13HfO, bonded to 3 H and Hf", "atoms_like_it_with_itself": 1, "bond_lengths_ang": {"H": [1.09, 1.1, 1.1], "Hf": [2.21]}, "height_over_the_clean_face's_outermost_heavy_atom_ang": 2.3, "binding_energy_eV": {"r²SCAN": 288.61, "HSE06": 288.67, "PBEsol": 288.69}, "shifts": [{"from": "free Hf(MeCp)2Me(OMe)'s C bonded to 3 H and Hf", "eV": {"r²SCAN": 0.43, "HSE06": 0.46, "PBEsol": 0.38}, "initial-state_part_in_r²SCAN_eV": 0.82, "final-state_part_in_r²SCAN_eV": -0.39}], "in_r²SCAN": {"bader_charge_without_and_with_the_hole_e": [-0.43, -1.25], "species'_gain_of_bader_electrons_with_the_hole": 0.09, "correction_for_the_hole's_images_already_included_eV": 2.29}}, {"line": "C 1s", "atom": "C6", "which_is": "C in C8H13HfO, bonded to 3 C and Hf", "atoms_like_it_with_itself": 1, "bond_lengths_ang": {"C": [1.42, 1.42, 1.49], "Hf": [2.52]}, "height_over_the_clean_face's_outermost_heavy_atom_ang": 3.8, "binding_energy_eV": {"r²SCAN": 290.35, "HSE06": 290.47, "PBEsol": 290.43}, "shifts": [{"from": "free Hf(MeCp)2Me(OMe)'s C bonded to 3 C and Hf", "eV": {"r²SCAN": 0.35, "HSE06": 0.38, "PBEsol": 0.31}, "initial-state_part_in_r²SCAN_eV": 0.75, "final-state_part_in_r²SCAN_eV": -0.4}], "in_r²SCAN": {"bader_charge_without_and_with_the_hole_e": [-0.13, -1.27], "species'_gain_of_bader_electrons_with_the_hole": 0.1, "correction_for_the_hole's_images_already_included_eV": 2.37}}, {"line": "C 1s", "atom": "C7", "which_is": "C in C8H13HfO, bonded to 3 H and C", "atoms_like_it_with_itself": 1, "bond_lengths_ang": {"H": [1.09, 1.09, 1.09], "C": [1.49]}, "height_over_the_clean_face's_outermost_heavy_atom_ang": 4.9, "binding_energy_eV": {"r²SCAN": 290.86, "HSE06": 290.9, "PBEsol": 290.8}, "shifts": [{"from": "free Hf(MeCp)2Me(OMe)'s C bonded to 3 H and C", "eV": {"r²SCAN": 0.36, "HSE06": 0.39, "PBEsol": 0.31}, "initial-state_part_in_r²SCAN_eV": 0.75, "final-state_part_in_r²SCAN_eV": -0.39}], "in_r²SCAN": {"bader_charge_without_and_with_the_hole_e": [0.03, -1.12], "species'_gain_of_bader_electrons_with_the_hole": 0.08, "correction_for_the_hole's_images_already_included_eV": 2.48}}, {"line": "O 1s", "atom": "O8", "which_is": "surface O bonded to Si, and to Hf of the species", "atoms_like_it_with_itself": 1, "bond_lengths_ang": {"Si": [1.6], "species Hf": [1.95]}, "height_over_the_clean_face's_outermost_heavy_atom_ang": -0.3, "binding_energy_eV": {"r²SCAN": 536.66, "HSE06": 536.62, "PBEsol": 536.69}, "shifts": [{"from": "the substrate's own line", "eV": {"r²SCAN": -1.32, "HSE06": -1.34, "PBEsol": -1.25}, "initial-state_part_in_r²SCAN_eV": -0.66, "final-state_part_in_r²SCAN_eV": -0.66}], "in_r²SCAN": {"bader_charge_without_and_with_the_hole_e": [-1.47, -0.83], "correction_for_the_hole's_images_already_included_eV": 2.14}}], "agreement_of_the_functionals": {"shifts_whose_sign_they_agree_on": 9, "shifts_whose_sign_they_disagree_on": 0, "their_mean_span": "0.10 eV, or 18% of the shifts' mean size"}, "clean_face's_top_atoms'_binding_energies_in_r²SCAN_eV": ["O bonded to H and Si, 0.3 Å deep: 538.52", "O bonded to 2 Si, 1.3 Å deep: 538.13", "O bonded to 2 Si, 1.9 Å deep: 538.04", "O bonded to 2 Si, 2.9 Å deep: 537.98"], "structure": {"about": "In Å, with z along the outward normal. The atoms with lines are numbered, and the rest of the species and the slab's nearest atoms follow.", "cell_ang": [[12.857, 0.0, 0.0], [-2.052, 12.692, 0.0], [0.0, 0.0, 24.0]], "atoms": ["Hf1 0.00 0.00 0.00", "O2 0.89 1.73 -0.08", "C3 2.04 2.52 0.09", "C4 1.28 -2.07 0.47", "C5 -1.99 0.65 0.73", "C6 0.95 -0.64 2.25", "C7 1.17 0.42 3.28", "O8 -0.49 -0.46 -1.83", "C 1.87 -1.05 1.25", "C -0.23 -1.41 2.07", "C -0.02 -2.29 0.98", "H 2.86 -0.63 1.10", "H 1.40 -0.03 4.25", "H 0.29 1.04 3.42", "H 2.01 1.06 3.01", "H -1.13 -1.32 2.65", "H -0.74 -2.99 0.58", "H 1.73 -2.58 -0.37", "H -2.01 1.07 1.74", "H -2.34 1.44 0.04", "H -2.72 -0.16 0.69", "H 2.26 3.06 -0.84", "H 2.90 1.89 0.32", "H 1.89 3.24 0.89", "Si -0.61 -1.04 -3.32", "H -0.21 2.71 -0.96", "H -3.09 2.83 -1.56", "H 3.20 -1.09 -1.55", "O 3.40 -3.45 -1.91", "O 0.26 -2.40 -3.45", "O -0.05 0.06 -4.38", "O -2.12 -1.46 -3.70", "O 3.06 -0.13 -1.54", "O -0.86 3.23 -1.48", "O -4.00 2.85 -1.89", "O 1.95 1.48 -3.31", "H 4.31 -3.49 -1.57", "O 0.80 4.84 -2.87", "O 4.53 1.63 -2.88", "Si 3.27 0.62 -2.97", "Si 0.76 1.46 -4.40", "O 3.31 4.98 -3.57", "Si -0.48 3.84 -2.93", "O -3.44 0.75 -3.45"]}, "run_times": ["the ground state of a slab in VASP, in PBEsol and then r²SCAN and then HSE06, with its answer to a field (134 atoms): 2,265 s on 16 vCPUs (AMD EPYC).", "a core hole of a slab in VASP, in PBEsol and then r²SCAN and then HSE06, 8 runs (134 atoms): 805 to 1,341 s each on 16 vCPUs (AMD EPYC, Intel Xeon)."]}